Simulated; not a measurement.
{"material": "amorphous Zn₅₉Ga₂₇In₁₄ oxide", "family": "amorphous oxide semiconductors", "design": {"base": "Zn", "second": "Ga", "second_percent": 27, "third": "In", "third_percent": 14, "fourth": null, "fourth_percent": 0}, "nominal_atomic_percent": {"Ga": 12.24, "In": 6.35, "O": 54.65, "Zn": 26.76}, "method": "One cell of this glass, which learned potentials quenched from the melt and DFT then relaxed. One cell's values scatter about the glass's. Springs kept the hot anions from pairing. So fast a quench leaves more disorder than a real glass has, and the composition may really crystallise or unmix. VASP then calculated the cells in r²SCAN+rVV10 at one k-point, without spin. A cell counts as relaxed if no force is over 0.15 eV/Å. A learned potential proposes how the ions follow a strain or a field, and directions in which it slides are pinned. That can leave one cell's modulus a fifth too high. The moduli are Voigt's averages, an upper bound. Neighbours are counted within 1.32 times the cation's usual distance to its three nearest anions, and their means are over the cations. The mean bond length averages each kind of bond's median. The formation energy is from the elements' crystals and molecules, whose runs had their own cutoff and k-meshes, with no correction. The electrons' responses are plain r²SCAN's. The spectrum is of independent electrons on a finer mesh, with the empty bands raised by HSE06's shift. Tauc's line is fitted where α is 30,000 to 200,000 per cm, and no gap is given where it ends well below the cells' lowest transitions. The index is at 633 nm, from ε∞ in a finite field, with that spectrum's dispersion.", "check_against_measurements": {"summary": "Against measurements on dense films and bulk glasses of oxides and oxynitrides, this method's mean error, and its root-mean-square error in a change, were: density 1% low and 5% (45 cases); Young's modulus 18% low and 21% (29 cases); index 1% high and 3% (34 cases); dielectric constant κ 3% low and 37% (76 cases); Tauc gap 13% low and 23% (31 cases, and 1 with no value). Over amorphous materials of all sorts, they were 1% high and 2% for 50 bond lengths, and 1% high and 13% for 53 coordination numbers. No formation energy or thermal conductivity was compared.", "properties": {"density": {"bar": "met", "least_change_taken_as_resolved": "12%"}, "Young's modulus": {"bar": "missed, with an error in a change of 21% (23% among films), against a bar of 11% and 64% for predicting no change", "least_change_taken_as_resolved": "26%"}, "refractive index": {"bar": "missed, with an error in a change of 4.1% among films, against a bar of 3.5% and 19% for predicting no change", "least_change_taken_as_resolved": "7%"}, "dielectric constant κ": {"bar": "missed, with an error in a change of 37% (45% among films), against a bar of 15% and 90% for predicting no change", "least_change_taken_as_resolved": "57%"}, "mean bond length": {"bar": "missed, with an error in a change of 2.7% among films, against a bar of 2% and 22% for predicting no change", "least_change_taken_as_resolved": "4%"}, "mean coordination number": {"bar": "missed, with an error in a change of 13% (15% among films), against a bar of 10% and 69% for predicting no change", "least_change_taken_as_resolved": "17%"}}}, "atoms_in_the_cell": {"Ga": 11, "In": 7, "O": 53, "Zn": 26}, "density_g_per_cm3": 5.729, "youngs_modulus_gpa": 103.818, "mean_coordination": 4.364, "mean_bond_length_angstrom": 1.993, "formation_energy_ev_per_atom": -1.714, "bulk_modulus_gpa": 111.368, "shear_modulus_gpa": 38.605, "failures": [], "structure_from_the_learned_potential": {"cubic_cell_side_angstrom": 10.636, "positions_angstrom": {"Ga": [[8.078, 1.737, 3.81], [0.003, 9.715, 6.447], [0.857, 3.633, 6.473], [8.815, 3.937, 10.132], [5.525, 6.937, 0.359], [4.456, 6.816, 3.411], [1.337, 10.452, 0.97], [7.012, 4.838, 4.684], [10.099, 7.364, 1.705], [1.119, 5.034, 9.276], [9.212, 1.783, 7.897]], "In": [[4.527, 9.848, 7.142], [1.599, 7.019, 7.123], [1.806, 8.668, 3.948], [5.353, 9.996, 4.145], [9.617, 9.219, 9.321], [6.083, 2.075, 6.455], [3.507, 1.962, 2.007]], "O": [[6.184, 8.966, 6.014], [8.068, 5.073, 8.867], [6.214, 6.248, 3.759], [8.141, 2.85, 6.864], [8.7, 2.193, 9.62], [8.96, 8.683, 2.396], [0.101, 0.112, 10.264], [6.948, 0.791, 4.94], [9.65, 1.019, 4.371], [3.029, 5.5, 7.268], [7.938, 3.548, 3.773], [0.624, 8.783, 7.977], [4.134, 7.054, 1.588], [1.203, 7.415, 2.287], [2.359, 3.616, 9.443], [2.725, 4.01, 1.732], [5.991, 0.361, 8.167], [5.68, 3.87, 5.464], [1.508, 10.205, 5.524], [5.686, 6.163, 7.248], [2.278, 2.189, 3.702], [0.435, 4.279, 4.801], [8.056, 10.172, 10.449], [4.417, 0.656, 5.654], [5.215, 3.051, 8.178], [0.336, 2.316, 7.741], [0.832, 7.33, 5.258], [4.902, 2.446, 0.403], [10.536, 4.493, 10.53], [3.15, 0.512, 8.607], [7.249, 6.868, 0.786], [2.016, 1.51, 0.598], [9.306, 8.995, 5.404], [0.877, 10.261, 2.733], [7.723, 4.012, 0.932], [5.207, 8.585, 10.143], [7.65, 1.126, 2.068], [9.977, 7.468, 10.514], [3.325, 8.297, 7.71], [4.34, 0.169, 2.435], [7.914, 8.128, 8.396], [2.087, 6.554, 9.576], [0.258, 5.139, 7.574], [9.249, 10.621, 7.5], [3.451, 5.58, 4.28], [3.846, 8.419, 4.164], [8.282, 5.861, 5.689], [2.537, 2.953, 6.264], [9.342, 6.034, 2.81], [6.17, 8.867, 2.566], [10.149, 2.511, 1.858], [2.541, 9.215, 0.337], [4.95, 5.525, 9.921]], "Zn": [[8.271, 6.785, 9.818], [7.137, 7.33, 6.698], [10.13, 6.05, 4.641], [4.137, 6.685, 8.481], [9.218, 1.146, 0.561], [2.29, 7.239, 0.723], [2.332, 9.374, 9.043], [6.671, 2.467, 1.079], [0.486, 1.643, 3.359], [7.484, 9.781, 1.566], [2.235, 4.203, 3.853], [2.565, 1.217, 5.432], [7.828, 10.028, 6.132], [1.633, 1.665, 9.164], [4.43, 5.306, 5.903], [9.681, 9.836, 3.697], [4.458, 9.335, 1.199], [9.093, 4.17, 2.335], [3.425, 3.624, 7.781], [3.808, 4.229, 0.132], [6.17, 4.718, 8.494], [8.853, 4.688, 7.108], [1.058, 3.291, 0.989], [4.766, 1.452, 9.321], [6.687, 9.487, 9.25], [7.496, 7.241, 2.703]]}}, "structure_relaxed_by_dft": {"cubic_cell_side_angstrom": 10.608, "positions_angstrom": {"Ga": [[8.075, 1.714, 3.822], [10.601, 9.682, 6.418], [0.844, 3.625, 6.446], [8.776, 3.942, 10.135], [5.526, 6.94, 0.351], [4.446, 6.819, 3.405], [1.351, 10.431, 0.972], [6.973, 4.802, 4.673], [10.082, 7.337, 1.684], [1.095, 5.041, 9.263], [9.153, 1.787, 7.882]], "In": [[4.492, 9.826, 7.126], [1.587, 6.998, 7.103], [1.804, 8.645, 3.939], [5.355, 9.981, 4.133], [9.603, 9.209, 9.285], [6.034, 2.056, 6.438], [3.525, 1.988, 2.02]], "O": [[6.14, 8.931, 6.002], [8.055, 5.063, 8.843], [6.193, 6.213, 3.737], [8.075, 2.855, 6.845], [8.66, 2.193, 9.618], [8.946, 8.664, 2.375], [0.132, 0.14, 10.203], [6.934, 0.768, 4.939], [9.653, 1.01, 4.409], [3.004, 5.472, 7.248], [7.929, 3.525, 3.773], [0.626, 8.752, 7.956], [4.129, 7.033, 1.576], [1.21, 7.39, 2.294], [2.315, 3.6, 9.447], [2.73, 4.026, 1.735], [5.976, 0.373, 8.126], [5.606, 3.802, 5.376], [1.513, 10.177, 5.512], [5.68, 6.107, 7.198], [2.284, 2.2, 3.698], [0.405, 4.266, 4.772], [8.05, 10.147, 10.409], [4.401, 0.663, 5.638], [5.19, 3.038, 8.158], [0.311, 2.316, 7.719], [0.82, 7.324, 5.245], [4.901, 2.455, 0.405], [10.495, 4.515, 10.542], [3.139, 0.493, 8.579], [7.255, 6.871, 0.781], [2.049, 1.506, 0.61], [9.252, 8.946, 5.391], [0.87, 10.232, 2.732], [7.689, 4.016, 0.968], [5.197, 8.585, 10.093], [7.663, 1.099, 2.071], [9.982, 7.458, 10.458], [3.316, 8.259, 7.677], [4.375, 0.201, 2.424], [7.91, 8.112, 8.343], [2.102, 6.542, 9.553], [0.241, 5.139, 7.549], [9.216, 10.593, 7.486], [3.407, 5.599, 4.269], [3.838, 8.428, 4.154], [8.249, 5.844, 5.663], [2.529, 2.949, 6.261], [9.32, 6.019, 2.799], [6.147, 8.822, 2.558], [10.145, 2.495, 1.857], [2.554, 9.185, 0.352], [4.956, 5.518, 9.884]], "Zn": [[8.257, 6.78, 9.774], [7.117, 7.302, 6.65], [10.084, 6.057, 4.636], [4.138, 6.658, 8.439], [9.207, 1.137, 0.576], [2.302, 7.202, 0.735], [2.327, 9.316, 9.032], [6.665, 2.449, 1.102], [0.497, 1.633, 3.363], [7.456, 9.734, 1.544], [2.207, 4.216, 3.815], [2.552, 1.222, 5.421], [7.786, 9.986, 6.155], [1.599, 1.626, 9.136], [4.393, 5.259, 5.875], [9.652, 9.806, 3.692], [4.458, 9.33, 1.192], [9.1, 4.148, 2.35], [3.399, 3.612, 7.798], [3.807, 4.242, 0.13], [6.165, 4.689, 8.472], [8.837, 4.686, 7.086], [1.076, 3.276, 0.959], [4.747, 1.443, 9.317], [6.682, 9.473, 9.191], [7.5, 7.212, 2.716]]}}, "run_times": ["melt and quench on the learned potential PET-MAD-S 1.6 (with VASP's single points, to correct its pressure), 6 runs (97 atoms): 1,917 to 5,012 s each on 16 vCPUs (AMD EPYC, Intel Xeon).", "r²SCAN+rVV10 relaxation in VASP, 6 runs (97 atoms): 742 to 2,646 s each on 16 vCPUs (AMD EPYC, Intel Xeon).", "r²SCAN response to a field in VASP, 4 runs (97 atoms): 2,616 to 3,897 s each on 16 vCPUs (AMD EPYC).", "r²SCAN+rVV10 force constants in VASP, 4 runs (97 atoms): 1,814 to 3,093 s each on 16 vCPUs (AMD EPYC, Intel Xeon).", "r²SCAN+rVV10 elastic constants in VASP, 6 runs (97 atoms): 2,546 to 4,181 s each on 16 vCPUs (AMD EPYC, Intel Xeon).", "HSE06 levels in VASP, 4 runs (97 atoms): 237 to 376 s each on 16 vCPUs (AMD EPYC, Intel Xeon).", "r²SCAN optical spectrum in VASP, 4 runs (97 atoms): 1,666 to 2,690 s each on 16 vCPUs (AMD EPYC)."]}